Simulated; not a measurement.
{"formula": "C6H7BrO4", "space_group": "P-1", "property": "band gap", "method": {"name": "HSE06, without phonons or spin–orbit coupling, but for the values that name the coupling", "program": "dft", "known_error": "In our tests on crystals of molecules or rare-gas atoms, HSE06's gap was 2 to 4.6 eV narrower than our G₀W₀'s and 3.8 narrower than one measured band gap, though 0.3 above one edge of absorption."}, "notes": ["HSE06's band edges were sought on its k-mesh, at points where the ground state's bands lie at or near their edges, and where its own levels pointed to a narrower gap. So a place that symmetry doesn't fix is usually taken from those bands, and is only rough.", "Coordinates of k are in the reciprocal axes of the conventional cell."], "values": {"band_gap_eV": 5.69, "gap_type": "indirect", "valence_top_at": "near k = (0.29, 0.02, 0.11)", "conduction_bottom_at": "zone-boundary point k = (0, 0.5, 0)", "least_direct_gap_eV": 5.75, "least_direct_gap_at": "zone-boundary point k = (0, 0.5, 0)", "band_gap_with_spin_orbit_eV": 5.67}, "structure": {"cell": {"a": 5.929, "b": 6.199, "c": 11.453, "alpha": 81.48, "beta": 88.43, "gamma": 62.07}, "sites": [["C", "2i", 0.1092, 0.4292, 0.2226], ["C", "2i", 0.142, 0.3112, 0.6803], ["C", "2i", 0.1487, 0.3464, 0.8126], ["C", "2i", 0.1455, 0.1489, 0.9057], ["C", "2i", 0.1576, 0.0742, 0.6546], ["C", "2i", 0.3061, 0.3952, 0.602], ["H", "2i", -0.0076, 0.108, 0.8844], ["H", "2i", 0.0101, 0.0398, 0.699], ["H", "2i", 0.1132, 0.2126, 0.9913], ["H", "2i", 0.1328, 0.0843, 0.5598], ["H", "2i", 0.3276, 0.9807, 0.9107], ["H", "2i", 0.3448, 0.922, 0.6851], ["H", "2i", 0.3778, 0.7154, 0.4716], ["O", "2i", 0.123, 0.4814, 0.3324], ["O", "2i", 0.2292, 0.6134, 0.562], ["O", "2i", 0.2631, 0.2605, 0.1781], ["O", "2i", 0.4725, 0.7849, 0.4165], ["Br", "2i", 0.3995, 0.443, 0.8593]], "relaxed_in": "r²SCAN+rVV10", "starting_structure": "a measured one from the Crystallography Open Database"}, "ground_state": {"method": "r²SCAN+rVV10", "program": "dft", "energy_above_hull_meV_per_atom": 231, "band_gap_eV": 4.55, "magnetic_order": "none"}, "notes_on_the_results": {"notes": ["The gap with spin–orbit coupling is HSE06's, less the 0.02 eV that the coupling takes from the gap in r²SCAN on this structure.", "The remaining notes are on the crystal's structure and ground state.", "Its volume ends 6% smaller than in the measured structure from which it began. The calculation leaves out thermal and zero-point expansion."]}, "run_times": {"this_property": ["HSE06 single point with band energies (36 atoms, 18 k-points, bands at 7 k-points): 17 s on 16 vCPUs (AMD EPYC).", "r²SCAN single point, 2 runs (36 atoms): 5 s (32 k-points) and 11 s (120 k-points) on 16 vCPUs (AMD EPYC).", "r²SCAN single point with band energies, 3 runs (36 atoms, 32 k-points): from 6 s (bands at 45 k-points) to 10 s (bands at 134 k-points) on 16 vCPUs (AMD EPYC), summing to 23 s.", "r²SCAN+SOC single point with band energies (36 atoms, 32 k-points, with a search for the band edges over many further k-points): 16 s on 16 vCPUs (AMD EPYC).", "Together these used 19 vCPU-minutes.", "Of these, the runs added for a study of the band edges with spin–orbit coupling (methods run: r²SCAN, r²SCAN+SOC) used 15 vCPU-minutes.", "A calculation may also rest on runs that weren't added for it."]}}